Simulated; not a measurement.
{"formula": "Ca2LaSb2", "space_group": "P-3m1", "property": "optical response and colour of a metal", "method": {"name": "r²SCAN+rVV10", "program": "dft", "known_error": "In our tests on 21 metals, its reflectance near 633 nm missed the measured one by 4 percentage points in the median, but by 19 to 28 in copper, TiN and AuAl₂, and in an earlier test by 38 in VN."}, "notes": ["The spectrum is that of independent particles, without local fields or spin–orbit coupling. The free electrons' damping isn't calculated, but taken as 0.1 eV. The transitions between bands are smeared by 0.1 eV, and their lifetimes, which would smooth peaks and dips, are left out.", "A reflectance is a flat surface's at normal incidence, and the colour is that of its mirror reflection in daylight. They and ε are means over polarisations. The film is free-standing and has that mean ε, and the sunlight is AM1.5G. The sphere is far smaller than the wavelength, and a value for a range is a mean over photon energy. The dip is the lowest clear local minimum from 390 to 750 nm, and its place is only rough.", "r²SCAN+rVV10 misplaces the f levels of La, so the transitions from or to them are unreliable.", "The lowest plasmon is taken as the first energy at which ε₁ rises through zero with an ε₂ under 2, or under 5 if that zero is sharp. The strongest peak of energy loss can lie far higher. Over 8 eV ε₁ often grazes zero, so the plasmon can be many eV wide, and another zero could have counted. Its energy hasn't been tested against measurement."], "structure": {"cell": {"a": 4.972, "c": 7.944}, "sites": [["La", "1a", 0, 0, 0], ["Ca", "2d", "1/3", "2/3", 0.3608], ["Sb", "2d", "1/3", "2/3", 0.7747]], "relaxed_in": "r²SCAN+rVV10", "starting_structure": "a guess, made by putting other elements into a known structure and scaling its cell"}, "values": {"unscreened_plasma_energy_of_free_electrons_eV": 2.3, "least_unscreened_plasma_energy_over_polarisations_eV": 1.31, "polarisation_of_plasmon_and_onset": "across c", "lowest_plasmon_eV": 12.64, "interband_onset_eV": null, "reflectance_percent": {"450 nm": 30, "550 nm": 37, "633 nm": 31, "650 nm": 30}, "permittivity_at_633_nm": {"ε1": 12, "ε2": 3.7}, "dip_in_reflectance": {"wavelength_nm": 460, "reflectance_percent": 30}, "interband_ε2": {"0.5 eV": 14, "0.75 eV": 7.7, "1 eV": 4.3, "1.25 eV": 2.3, "1.5 eV": 2.4, "2 eV": 4.3, "3 eV": 8.1, "5 eV": 7.4}, "colour_CIELAB": {"L*": 66, "a*": -4, "b*": 5, "C*": 6}, "sunlight_absorbed_by_an_opaque_piece_percent": 69, "daylight_through_a_10_nm_film_percent": 44, "width_of_hyperbolic_range_eV": 0.0, "absorption_of_a_small_sphere_in_water_um2_per_um3": {"400 to 700 nm": 9.6, "700 to 1350 nm": 6.4}, "mean_interband_ε2_from_800_to_2500_nm": 5.6}, "ground_state": {"method": "r²SCAN+rVV10", "program": "dft", "energy_above_hull_meV_per_atom": 96, "magnetic_order": "none"}, "notes_on_the_results": {"notes": ["The free electrons' plasma energy is 2.30 eV (2.7 across c and 1.3 along c). The plasmon is given for light polarised across c, where the crystal conducts best. That polarisation's ε₁ first rises through zero at 1.11 eV, but with an ε₂ of 4.0 that is too damped to count as a plasmon. With such a loss a zero counts only if its width is under a fifth of its energy, and this one's width is 0.43 eV. The lowest zero that is sharp, or has little loss, is the plasmon at 12.64 eV.", "Up to 8 eV, the mean ε₂ of the transitions between bands has local peaks of 14 at 0.5 eV, 9.1 at 2.3 eV, 11 at 3.8 eV and 11 at 4.5 eV. For light polarised across c, the ε₂ of the transitions between bands is already over 1 at 0.3 eV, the lowest energy that is looked at, so no onset is given. A clear window, in which it stays under 1 just above the plasmon, is looked for only where the plasmon lies under 5 eV.", "At 633 nm, depending on the polarisation, it reflects 30% across c and 34% along c, a contrast of 3 points by the unrounded values.", "Between 0.5 and 5 eV, a small sphere of it in water absorbs with its most prominent peak at 1.07 eV, where its cross-section for each volume is 13 μm² per μm³ and ε is −0.79 + 4.7i for the polarisation that absorbs most. By 5 eV that cross-section has risen further, to 66. The sphere's plasmon needs ε₁ near −3.5 and a small ε₂.", "From 4.02 eV to 4.64 eV, ε₁ is negative for one polarisation and positive for another, and that is the widest of several such stretches. But to count as hyperbolic it has to be larger in size than ε₂ in both, and no such range is 0.05 eV wide. Within that stretch it comes nearest at 4.50 eV, where ε is 3.6 + 12i across c and −2.6 + 8.9i along c."]}, "run_times": {"this_property": ["r²SCAN+rVV10 single point with independent-particle optics (5 atoms, 450 k-points, 99 bands, k·p interpolation between the k-points): 45 s on 4 vCPUs (AMD EPYC)."]}}